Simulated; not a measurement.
{"formula": "CrAm6Si2S14", "space_group": "P3", "property": "electric field gradients and quadrupole couplings", "method": {"name": "r²SCAN", "program": "dft", "known_error": "In our tests on 74 crystals, none a known magnet or with a U, 83 quadrupole couplings lay typically 10% from the measured ones, but small ones can be far off, and in four salts with nearly degenerate d orbitals Fe's Mössbauer splittings were mostly 1.6 to 3 times too large."}, "notes": ["The gradients are for atoms at rest. Vzz is the tensor's principal value of largest size. A coupling is the size of eQVzz/h, for the isotope's tabulated quadrupole moment Q (Stone, IAEA, INDC(NDS)-0833, 2021). A site's number counts its element's sites in the structure's order.", "Spin–orbit coupling is left out, which can move the gradients at and beside Am. In our tests it moved some heavy elements' by next to nothing, and Bi's in Bi₂Se₃ by over half.", "The gradients are those of the magnetic state, whose order, uneven filling of the orbitals or slight distortion can give a site a gradient or an asymmetry that the structure's symmetry forbids. Where it makes a site's atoms differ, the largest is given. An NQR line leaves out the hyperfine field of that order, which would split it.", "The remaining notes are on the crystal's structure and ground state.", "Nearly all the compounds of Am from which the hull is built are copies of like elements' compounds, so a missing competing phase is likelier than usual.", "A partly filled 5f shell has several states in r²SCAN, and a calculation can end in one that is up to 0.1 eV per atom above the lowest, with another gap and another ranking of the magnetic orders. In our tests against measurement, r²SCAN bound trivalent americium too weakly, by about 0.8 eV for each Am atom, and tetravalent by 0.4. So it can make americium divalent where it really isn't.", "The ground state's moments on americium are the spins alone, without the orbital moments that spin–orbit coupling brings. In trivalent americium, the usual kind, the orbital moment cancels the spin, so americium may really have no moment.", "r²SCAN puts the filled 5f levels of americium too high and the empty ones too low, which can close a gap, and then makes its magnetic order unreliable.", "Without a U, r²SCAN can turn an insulating sulfide or selenide with moments into a metal, as r²SCAN did GaV₄S₈ in our tests, though most such metals had no gap in HSE06 either.", "r²SCAN can give a metal moments that are too large, or that the real one lacks, and can choose the wrong order."], "caution": "Some of these results are doubtful; see the notes after them.", "structure": {"cell": {"a": 10.047, "c": 5.756}, "sites": [["Cr", "1a", 0, 0, 0.0002], ["Am", "3d", 0.1277, 0.356, 0.7336], ["Am", "3d", 0.3598, 0.2371, 0.2273], ["Si", "1b", "1/3", "2/3", 0.147], ["Si", "1c", "2/3", "1/3", 0.6478], ["S", "1b", "1/3", "2/3", 0.5096], ["S", "1c", "2/3", "1/3", 0.0121], ["S", "3d", 0.0793, 0.2345, 0.2278], ["S", "3d", 0.1099, 0.5836, 1.0037], ["S", "3d", 0.2345, 0.1498, 0.7672], ["S", "3d", 0.5199, 0.1101, 0.5083]], "relaxed_in": "r²SCAN", "starting_structure": "a guess, made by putting other elements into another crystal's structure, with its cell estimated from like compounds, by learned potentials and a fit to DFT's volumes"}, "values": {"sites": {"Cr": {"Vzz_1e21_V_per_m2": 0.85, "asymmetry": 0.0, "isotope": "53Cr", "quadrupole_coupling_size_MHz": 3.09, "highest_NQR_line_MHz": 1.55}, "Am1": {"Vzz_1e21_V_per_m2": null}, "Am2": {"Vzz_1e21_V_per_m2": null}, "Si1": {"Vzz_1e21_V_per_m2": -1.12, "asymmetry": 0.0}, "Si2": {"Vzz_1e21_V_per_m2": -0.83, "asymmetry": 0.0}, "S1": {"Vzz_1e21_V_per_m2": 9.19, "asymmetry": 0.0, "Vzz_axis": "along c (towards a neighbouring Si)", "isotope": "33S", "quadrupole_coupling_size_MHz": 15.4, "highest_NQR_line_MHz": 7.71}, "S2": {"Vzz_1e21_V_per_m2": 9.1, "asymmetry": 0.0, "Vzz_axis": "along c (towards a neighbouring Si)", "isotope": "33S", "quadrupole_coupling_size_MHz": 15.3, "highest_NQR_line_MHz": 7.64}, "S3": {"Vzz_1e21_V_per_m2": 4.64, "asymmetry": 0.19, "Vzz_axis": "towards a neighbouring Cr", "isotope": "33S", "quadrupole_coupling_size_MHz": 7.78, "highest_NQR_line_MHz": 3.92}, "S4": {"Vzz_1e21_V_per_m2": 9.27, "asymmetry": 0.13, "Vzz_axis": "towards a neighbouring Si", "isotope": "33S", "quadrupole_coupling_size_MHz": 15.6, "highest_NQR_line_MHz": 7.8}, "S5": {"Vzz_1e21_V_per_m2": 4.76, "asymmetry": 0.22, "Vzz_axis": "towards a neighbouring Cr", "isotope": "33S", "quadrupole_coupling_size_MHz": 7.99, "highest_NQR_line_MHz": 4.02}, "S6": {"Vzz_1e21_V_per_m2": 9.33, "asymmetry": 0.15, "Vzz_axis": "towards a neighbouring Si", "isotope": "33S", "quadrupole_coupling_size_MHz": 15.7, "highest_NQR_line_MHz": 7.86}}}, "ground_state": {"method": "r²SCAN", "program": "dft", "energy_above_hull_meV_per_atom": 0, "magnetic_order": "ferrimagnetic", "kind_of_order_is_decided_in_this_method": false}, "notes_on_the_results": {"notes": ["In 10²¹ V/m², Vzz comes out as +18.7 (asymmetry 0.97) at Am1 and −25.8 (asymmetry 0.43) at Am2. That isn't given as a value, since the f shell may be partly filled, and this calculation can't be relied on for which of its orbitals are filled.", "By Löwdin's projections, S1's p orbital along the axis of Vzz holds 1.35 electrons, and the two across it 1.66 each on average; S4's p orbital along the axis of Vzz holds 1.35 electrons, and the two across it 1.62 each on average; S6's p orbital along the axis of Vzz holds 1.36 electrons, and the two across it 1.62 each on average. These counts move charge from anions to cations, so they compare only between sites with like neighbours, and to about 0.03 electron. In our tests such counts followed large changes of a gradient, but not always those of about 10%.", "At Cr, Si1 and Si2, a coarser mesh of k-points may change the gradient by up to a quarter, or by 0.04 × 10²¹ V/m² where it is small.", "Where the asymmetry is near 1, Vzz's sign and axis say little.", "The remaining notes are on the crystal's structure and ground state.", "The magnetic order is undecided, since the lowest states are too close to rank with confidence.", "The Cr ions lie on a symmetry axis and, by a rough count from the net moment, may have their d level partly filled, and no run started from a Jahn–Teller distortion that alternates from ion to ion. So r²SCAN could have missed a gap that needs such a distortion, or an order of the orbitals or charges.", "Spin–orbit coupling takes the ground state's density of states at the Fermi level from 0.46 to 0.63 per eV per atom. So large a change may come from a sharp peak, and is then unreliable."]}, "run_times": {"this_property": ["r²SCAN single point with electric field gradients, 2 runs (23 atoms, spin-polarised): 5.2 min (225 k-points) and 8.6 min (486 k-points) on 16 vCPUs (Intel Xeon).", "r²SCAN single point (23 atoms, 250 k-points, spin-polarised): 1.9 min on 16 vCPUs (AMD EPYC).", "Together these used 4.2 vCPU-hours."]}}